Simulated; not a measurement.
{"formula": "RbGd2F7", "space_group": "Cmmm", "property": "magnetic ground state among collinear orders", "method": {"name": "r²SCAN", "program": "dft", "known_error": "On compounds whose moments are Gd's in our tests, it told rightly whether a magnet has a net moment or is an antiferromagnet in 74 of 88, and gave a net moment to 14 of the 68 antiferromagnets. Its competing phases and elements may have used any of our builds. Put on one zero, their energies agreed within 0.13 meV per atom in nine of ten, but about one magnetic run in fifty ended in another state."}, "notes": ["The moments are spins alone, and a site's is that within a sphere whose radius is about 0.4 of its atom's shortest bond.", "The gap of a halide in r²SCAN is typically 25 to 35% too narrow, by our tests."], "caution": "Some of these results are doubtful; see the notes after them.", "values": {"magnetic_order": "antiferromagnetic", "kind_of_order_is_decided_in_this_method": false, "net_moment_μB_per_formula_unit": 0.0, "site_moments_μB": {"Gd": [6.85, -6.85]}, "list_of_orders": [{"order": "spins opposed in all of the Gd–Gd pairs at 3.79 Å, all at 4.43 Å and all at 4.46 Å", "energy_meV_per_magnetic_atom": -0.4}, {"order": "spins opposed in half of the Gd–Gd pairs at 3.79 Å, all at 4.43 Å and all at 4.46 Å", "energy_meV_per_magnetic_atom": -0.4}, {"order": "spins opposed in none of the Gd–Gd pairs at 3.79 Å, all at 4.43 Å and all at 4.46 Å", "energy_meV_per_magnetic_atom": -0.3}, {"order": "spins opposed in all of the Gd–Gd pairs at 3.79 Å, all at 4.43 Å and none at 4.46 Å", "energy_meV_per_magnetic_atom": -0.2}, {"order": "the ground state's order (spins opposed in all of the Gd–Gd pairs at 3.79 Å, none at 4.43 Å and all at 4.46 Å)", "energy_meV_per_magnetic_atom": -0.2}, {"order": "parallel spins", "energy_meV_per_magnetic_atom": 0}]}, "structure": {"cell": {"a": 7.141, "b": 11.463, "c": 4.432}, "sites": [["Rb", "2a", 0, 0, 0], ["Gd", "4j", 0, 0.3056, 0.5], ["F", "2c", 0.5, 0, 0.5], ["F", "4i", 0, 0.2856, 0], ["F", "8q", 0.1898, 0.1437, 0.5]], "relaxed_in": "r²SCAN", "starting_structure": "a calculated one from the Open Quantum Materials Database"}, "ground_state": {"method": "r²SCAN", "program": "dft", "energy_above_hull_meV_per_atom": 47}, "notes_on_the_results": {"notes": ["By their coarse meshes of k-points, the list's energies can be several meV off.", "The lowest orders that were compared lie within 1 meV per magnetic atom of each other, so in this method the crystal would order only below about 10 K, if at all, unless other pairs of spins couple more strongly.", "The magnetic order is undecided, since the lowest states are too close to rank with confidence. One of them has a net moment of 14.0 μB per formula unit, and the values are for another. Spins are opposed in all of the Gd–Gd pairs at 3.79 Å and in none at 4.43 Å. The spins form alternating (110) layers, 2.4 to 3.7 Å apart. The pairs that F bridges at over 140° are Gd–F–Gd at 4.43 Å (168°), all parallel; and Gd–F–Gd at 4.46 Å (180°), all opposed.", "This is the lowest state found from 12 collinear starts. The list's distances and energies, per Gd, are from rougher runs with fewer k-points, on the structure relaxed from parallel spins. With the full k-points, and relaxed only where that promised a gain, this state lies 0.2 meV per Gd below parallel spins. Relaxing this order promised next to no gain, so its structure is the one to which the parallel start relaxed. The order that is lowest in the list has no final run to set against this one, so the pattern of the opposed spins is in doubt. The gap depends on the order: in r²SCAN and on the same k-points, another state, with a net moment of 14.0 μB per formula unit, has a gap that is 0.10 eV narrower. In the rougher runs, an opposed order at −0.4 meV per Gd has a gap in r²SCAN that is 0.15 eV wider than parallel spins'. The list leaves out further states, from −0.2 up."]}}